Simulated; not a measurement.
{"formula": "MgGa2Te3Se", "space_group": "P1", "property": "effective masses", "method": {"name": "r²SCAN+rVV10 without spin–orbit coupling or phonons, as the bare bands' conductivity masses, averaged over each edge's carriers at 300 K", "program": "The DFT code and BoltzTraP2 26.3.1", "known_error": "In our tests against HSE06 with spin–orbit coupling, r²SCAN's mean masses were 8% off for the electrons of 12 semiconductors and 13% off for the holes of nine, which were mostly too light."}, "notes": ["A carrier's mass is the harmonic mean over directions.", "The distance to the next band is the least at one k-point, among the states within 0.1 eV of the edge.", "Spin–orbit coupling on its heavy atoms can change the masses markedly.", "Coordinates of k are in the reciprocal axes of the conventional cell.", "The remaining notes are on the crystal's structure and ground state.", "The gap in r²SCAN+rVV10 is typically 20 to 30% too narrow, by our tests.", "With spin–orbit coupling a gap in r²SCAN+rVV10 is usually too narrow, so it needn't be nearer the real one than the gap without."], "structure": {"cell": {"a": 6.035, "b": 6.106, "c": 7.112, "alpha": 115.06, "beta": 113.86, "gamma": 91.01}, "sites": [["Mg", "1a", 0, 0, 0], ["Ga", "1a", 0.5273, 0.5286, 0.0087], ["Ga", "1a", 0.7612, 0.2862, 0.5197], ["Te", "1a", 0.1496, 0.1425, 0.7354], ["Te", "1a", 0.4024, 0.8855, 0.2875], ["Te", "1a", 0.9106, 0.4336, 0.2848], ["Se", "1a", 0.621, 0.6266, 0.7463]], "relaxed_in": "r²SCAN+rVV10", "starting_structure": "a calculated one from the Open Quantum Materials Database"}, "values": {"electron_mass_mₑ": 0.43, "electron_masses_by_direction_mₑ": {"at 13° from [10−1]": 0.3, "at 17° from [111]": 0.44, "at 9° from b": 0.73}, "electron_density_of_states_mass_mₑ": 0.47, "effective_density_of_conduction_states_at_300_K_per_cm3": 8e+18, "conduction_bottom_at": "zone-boundary point k = (0, 0, 0.5)", "distance_to_the_next_conduction_band_eV": 0.08, "hole_mass_mₑ": 0.75, "hole_masses_by_direction_mₑ": {"at 16° from [1−1−1]": 0.37, "at 18° from [110]": 0.92, "at 12° from [101]": 4.1}, "hole_density_of_states_mass_mₑ": 2.6, "effective_density_of_valence_states_at_300_K_per_cm3": 1e+20, "valence_top_at": "Γ", "distance_to_the_next_valence_band_eV": 0.02}, "ground_state": {"method": "r²SCAN+rVV10", "program": "dft", "energy_above_hull_meV_per_atom": 43, "magnetic_order": "none"}, "run_times": {"this_property": ["r²SCAN+rVV10 single point with band energies, 5 runs (7 atoms, 48 k-points): from 12 s (bands at 148 k-points) to 26 s (bands at 320 k-points) on 16 vCPUs (AMD EPYC), summing to 93 s.", "r²SCAN+rVV10 single point with band energies (7 atoms, 48 k-points, bands at 1 k-point): 11 s on 4 vCPUs (AMD EPYC).", "BoltzTraP2, band interpolation and Boltzmann transport (7 atoms, 5 bands, 669 irreducible k-points): 14 s on 4 vCPUs (AMD EPYC).", "Together these used 26 vCPU-minutes."]}}